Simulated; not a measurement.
{"formula": "Sc2FeAl", "space_group": "P4/mmm", "property": "magnetic moments under pressure", "method": {"name": "r²SCAN, from cells of slightly less and more volume with the shape and atoms relaxed, at 0 K", "program": "dft", "known_error": "In our tests of r²SCAN on three strongly magnetic metals, the net moment's fall with pressure was within 12% of the measured one in two of them, but three times too small in YFe₂, and in 29 crystals whose d ln m/d ln V was 1 or more, another meta-GGA found no magnetic order in half, and typically differed by a factor of two in the rest."}, "notes": ["The remaining notes are on the crystal's structure and ground state.", "r²SCAN puts the magnetic metals Cr, Fe and Co too low in energy beside many of their compounds, so one that has been made can seem unstable, most of all where that element is among its competing phases.", "r²SCAN can give a metal moments that are too large, or that the real one lacks, and can choose the wrong order."], "caution": "Some of these results are doubtful; see the notes after them.", "values": {"log_moment_slope_with_log_volume": 1.41, "hydrostatic_bulk_modulus_GPa": 76.0}, "structure": {"cell": {"a": 3.265, "c": 6.788}, "sites": [["Sc", "2g", 0, 0, 0.2259], ["Fe", "1c", 0.5, 0.5, 0], ["Al", "1d", 0.5, 0.5, 0.5]], "relaxed_in": "r²SCAN", "starting_structure": "a calculated one from the Alexandria database"}, "ground_state": {"method": "r²SCAN", "program": "dft", "energy_above_hull_meV_per_atom": 78, "magnetic_order": "antiferromagnetic", "kind_of_order_is_decided_in_this_method": false}, "notes_on_the_results": {"notes": ["With 2% less and more volume (steps of 0.02 in ln V), and the shape and atoms relaxed, in the same magnetic order, the pressure changes by +1.56 and −1.48 GPa, which is a bulk modulus of 76.0 GPa. Each 1% of volume changes a by 0.29% and c by 0.41%.", "The integral of the spin density's size, which is 0.89 μB per atom, changes by −3.01% when squeezed and by +2.63% when stretched, so d ln m/d ln V is 1.41.", "In this method a strain lowers the structure's energy, so it is mechanically unstable, and these results are for it with its symmetry kept.", "The remaining notes are on the crystal's structure and ground state.", "Learned potentials relaxed some other structures of this formula and put them higher, and DFT didn't calculate them, so one may still be lower.", "The magnetic order is undecided, since the lowest states are too close to rank with confidence.", "Against the structure on which the magnetic orders were first compared, the lowest one's relaxation strains the crystal by up to 2.4%."]}, "run_times": {"this_property": ["r²SCAN relaxation in a fixed cell, 5 runs (8 atoms, 676 k-points, spin-polarised): from 14 s (1 step) to 35 s (3 steps) on 16 vCPUs, summing to 2.0 min."]}}